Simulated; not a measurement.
{"formula": "K2LiGa3F12", "space_group": "R-3m", "property": "effective masses", "method": {"name": "r²SCAN without spin–orbit coupling or phonons, as the bare bands' conductivity masses, averaged over each edge's carriers at 300 K", "program": "The DFT code and BoltzTraP2 26.3.1", "known_error": "We have no test on bands as narrow as its holes', whose masses depend strongly on the functional, and whose real carriers often hop as small polarons, while in our tests the electrons' masses of 12 semiconductors were 8% off HSE06's."}, "notes": ["A carrier's mass is the harmonic mean over directions.", "The distance to the next band is the least at one k-point, among the states within 0.1 eV of the edge.", "Coordinates of k are in the reciprocal axes of the conventional cell.", "The remaining notes are on the crystal's structure and ground state.", "The gap of a halide in r²SCAN is typically 25 to 35% too narrow, by our tests."], "structure": {"cell": {"a": 7.209, "c": 17.098}, "sites": [["K", "6c", 0, 0, 0.3528], ["Li", "3a", 0, 0, 0], ["Ga", "9d", 0.5, 0, 0.5], ["F", "18h", 0.1284, 0.8716, 0.188], ["F", "18h", 0.137, 0.863, 0.9377]], "relaxed_in": "r²SCAN", "starting_structure": "a calculated one from the Alexandria database"}, "values": {"electron_mass_mₑ": 0.59, "electron_masses_by_direction_mₑ": {"in the ab plane": 0.58, "along c": 0.62}, "electron_density_of_states_mass_mₑ": 0.58, "effective_density_of_conduction_states_at_300_K_per_cm3": 1.1e+19, "conduction_bottom_at": "Γ", "distance_to_the_next_conduction_band_eV": 3.25, "hole_mass_mₑ": 8.5, "hole_masses_by_direction_mₑ": {"in the ab plane": 13, "along c": 5.2}, "hole_density_of_states_mass_mₑ": 16, "effective_density_of_valence_states_at_300_K_per_cm3": 1.6e+21, "valence_top_at": "near k = (0.27, 0, 1.3)", "distance_to_the_next_valence_band_eV": 0.0}, "ground_state": {"method": "r²SCAN", "program": "dft", "energy_above_hull_meV_per_atom": 27, "magnetic_order": "none"}, "run_times": {"this_property": ["r²SCAN single point with band energies, 2 runs (18 atoms, 50 k-points): 15 s (bands at 1 k-point) and 25 s (bands at 32 k-points) on 4 vCPUs (Intel Xeon).", "r²SCAN single point with band energies, 4 runs (18 atoms, 50 k-points): from 9 s to 16 s (both of those: bands at 320 k-points) on 16 vCPUs, summing to 52 s.", "BoltzTraP2, band interpolation and Boltzmann transport (18 atoms, 10 bands, 325 irreducible k-points): 7 s on 4 vCPUs (AMD EPYC).", "Together these used 17 vCPU-minutes."]}}